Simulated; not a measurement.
{"material": "amorphous SiO₂/largely crystalline HfO₂ with an oxide layer of Ag, at 10.9×10¹⁴ cations/cm²", "family": "thinner and thicker dipole layers between amorphous silica and largely crystalline hafnia", "design": {"dopant": "Ag", "codopant": null, "share": 50, "cations": 12}, "added_cations_1e14_per_cm2": {"Ag": 10.88}, "method": "Learned potentials made this structure. NEP89 quenched the two films, and PET-MAD relaxed them, and then, with every mass set to 25 u, melted the middle of the stack at 5000 K, held it at 3200 K for 4.5 ps, cooled it to 1400 K in 9 ps and then to 100 K, and relaxed it. r²SCAN at 500 eV (PAW, Γ point, dipole correction) then relaxed it for up to 12 steps, towards 0.12 eV/Å. Atoms tagged 0 stayed where the potentials put them, and those tagged 2 moved as one body. The undoped stacks' and crystalline oxides' values were calculated beforehand in the DFT code, with the same PAW files. A threshold shift is the vacuum step of a blank, which is the same stack with a layer of HfO₂, less this stack's. The blank's layer has as many cations as this one. What HSE06 adds to the blank is taken from a blank with eight. No cell was tested for whether bonds still join the silica to the hafnia.", "check_against_measurements": "At this dose the method failed its check. With La, Al and Y, mean shifts from the blank were 0.37 V off, where predicting no shift gives 0.29, though the three came out in the measured order. From the stack with no layer, which wasn't the check's zero, they were 0.20 V off. The measured values were interpolated or scaled from other doses, and the other elements and quantities are unchecked at this one. No measured shift was compared for Ag.", "limits": "There is no silicon channel, gate metal or fixed charge, and the layer was put at the interface by hand. The potentials have no explicit long-range electrostatics. PET-MAD's energies favour large dipoles more than r²SCAN's do, so it probably exaggerates differences between layers. The slab's free faces can set its gap. The melt's height is fixed by an assumed volume for each oxide, which the added thickness mostly repeats.", "note": "This is one small glass. Its step scatters from glass to glass by 0.6 to 1.2 V, depending on the layer, so only the mean of many is a prediction. A state's shares are as the DFT code divides it among the atoms, and another division would give other shares.", "zero_of_the_shifts": "The blank only adds HfO₂ to HfO₂, which should shift nothing, yet its vacuum step lies 0.41 ± 0.05 V from that of the stack with no layer, for an unknown cause. So the zero of these shifts is unsure by about that much, and those from the blank were mostly more negative than the measured ones.", "threshold_shift_of_all_cells_V": {"mean": -1.134, "standard_error": 0.082, "cells": 111, "mean_from_the_stack_with_no_layer": -0.73}, "r2SCAN": {"vacuum_step_hafnia_less_silica_eV": -0.696, "slab_gap_eV": 1.418, "highest_filled_state_shares": {"O": 0.37, "Si": 0.01, "Hf": 0.02, "Ag": 0.59}, "lowest_empty_state_shares": {"O": 0.37, "Si": 0.04, "Hf": 0.01, "Ag": 0.58}, "threshold_shift_V": -1.287, "largest_force_left_eV_per_angstrom": 0.06, "dopants": {"Ag": {"effective_coordination_number": 3.04, "oxygen_bond_angstrom": 2.288, "share_of_its_oxygens_on_Si": 0.56, "share_of_its_oxygens_on_Hf": 0.52}}, "Si_O_Si_bridges": 42, "oxygens_on_one_Si": 12, "O_O_bonds": 0}, "structure_from_the_learned_potentials": {"cell_angstrom": [10.5, 10.5, 30.0], "elements": "O Si O O O O O O O O O O O Si Si Si O O Si Si O O O O Si Si O Si Si O Si O Si O O O O Si O Si Si O O O Si O O O O O Si O O O O O O O Si O Si O Si O O Si Si Si Si O O O Hf O O Hf Hf O O O O O O O O O O O O Hf O O O Hf O Hf O O O O O O Hf O Hf O O Hf Hf Hf O O Hf O O O Hf Hf O O O O Hf O Hf Hf O Hf O Hf O Hf O O Hf Hf O O O Hf O O O Hf Ag O Ag Ag O Ag O Ag O Ag Ag Ag O Ag Ag O Ag Ag", "tags": "011001110001000011001101111100011001001110000010100101100001111000110011111211222221112122211112112122211122112122221122112121221122211222111212111111111111111111", "positions_angstrom": [[9.02, 7.674, 6.372], [9.168, 5.185, 17.146], [3.304, 7.363, 10.995], [6.569, 7.898, 8.982], [5.704, 0.952, 8.024], [10.236, 8.622, 13.133], [4.887, 3.748, 18.542], [10.336, 2.33, 11.74], [7.184, 9.766, 6.434], [5.627, 4.313, 5.806], [6.888, 3.154, 7.691], [9.457, 4.514, 12.988], [9.786, 10.264, 6.332], [10.114, 6.482, 6.71], [3.222, 9.884, 6.652], [6.782, 3.162, 6.063], [10.413, 10.313, 11.201], [2.154, 9.467, 10.08], [4.653, 4.762, 7.072], [9.652, 3.538, 6.347], [3.936, 3.632, 11.238], [8.64, 8.315, 10.917], [3.261, 10.345, 8.204], [5.838, 2.465, 10.08], [2.986, 4.209, 12.42], [2.082, 7.852, 10.072], [1.985, 1.478, 10.421], [10.112, 8.711, 11.518], [9.175, 4.836, 8.969], [6.327, 1.685, 5.572], [5.993, 0.391, 6.5], [7.02, 10.25, 10.246], [3.19, 1.432, 13.362], [0.166, 2.249, 6.205], [3.303, 5.57, 6.647], [0.649, 7.65, 10.831], [5.41, 5.811, 8.038], [2.508, 6.942, 7.064], [5.602, 6.121, 10.709], [5.138, 2.58, 11.547], [7.703, 8.928, 9.682], [2.224, 7.022, 8.657], [3.272, 8.268, 6.572], [9.987, 6.098, 8.302], [8.67, 9.215, 6.863], [1.891, 0.118, 6.031], [9.561, 4.298, 15.88], [4.352, 3.371, 7.908], [6.28, 2.878, 12.612], [10.084, 5.055, 5.9], [0.534, 0.724, 6.734], [9.853, 4.418, 10.35], [1.067, 7.062, 6.353], [1.742, 0.834, 12.91], [5.208, 7.716, 12.835], [8.748, 9.251, 8.484], [8.274, 3.358, 5.491], [9.363, 3.619, 7.93], [5.638, 2.512, 8.497], [3.025, 3.059, 13.597], [4.508, 6.668, 11.806], [3.767, 5.58, 12.801], [10.381, 4.007, 11.823], [4.597, 10.316, 5.932], [0.81, 0.624, 8.364], [6.348, 6.304, 9.238], [0.863, 1.079, 11.578], [9.74, 9.322, 14.582], [2.168, 0.381, 9.254], [7.698, 5.417, 9.233], [4.293, 1.25, 12.118], [1.46, 4.44, 11.965], [0.204, 7.386, 19.107], [10.264, 6.391, 17.338], [7.265, 9.36, 20.657], [1.977, 0.739, 24.076], [2.057, 9.881, 20.409], [9.285, 4.203, 18.534], [3.726, 7.138, 24.508], [3.726, 9.945, 24.449], [7.225, 9.947, 24.457], [7.228, 1.888, 24.507], [3.727, 4.696, 24.454], [5.514, 1.13, 19.02], [3.71, 3.39, 20.839], [2.026, 6.266, 18.838], [8.967, 4.742, 22.5], [5.184, 8.782, 18.644], [8.976, 7.464, 22.693], [8.976, 0.742, 24.079], [5.475, 9.99, 22.495], [3.68, 0.646, 14.674], [8.755, 6.812, 19.612], [5.369, 10.023, 20.171], [0.234, 8.79, 20.859], [1.977, 5.99, 24.081], [2.638, 0.79, 17.82], [3.747, 5.936, 20.587], [8.966, 9.991, 22.495], [3.544, 0.708, 20.508], [7.224, 4.698, 24.462], [5.476, 4.742, 22.5], [5.478, 0.741, 24.08], [5.762, 6.12, 19.108], [5.327, 4.625, 20.392], [3.735, 8.646, 20.779], [3.726, 1.886, 24.507], [0.227, 3.327, 22.981], [10.422, 2.43, 19.04], [1.992, 4.821, 20.328], [1.974, 4.738, 22.498], [9.751, 9.264, 18.456], [3.728, 8.576, 22.978], [1.977, 2.211, 22.689], [5.477, 7.463, 22.695], [1.974, 9.987, 22.494], [3.927, 7.223, 18.976], [9.014, 5.061, 20.446], [0.224, 9.946, 24.446], [0.228, 7.138, 24.507], [7.638, 5.774, 17.078], [8.688, 1.413, 19.564], [0.227, 8.575, 22.977], [8.68, 8.21, 15.146], [7.227, 3.332, 22.984], [9.105, 10.108, 20.218], [7.228, 7.14, 24.509], [3.727, 3.327, 22.98], [7.236, 4.006, 20.79], [3.645, 2.048, 19.001], [0.228, 1.887, 24.506], [8.975, 5.992, 24.084], [5.479, 2.214, 22.695], [0.36, 6.02, 20.649], [5.721, 5.114, 17.259], [5.478, 5.991, 24.085], [8.977, 2.215, 22.693], [0.226, 4.696, 24.452], [9.072, 0.269, 14.294], [0.901, 10.29, 17.414], [0.641, 0.688, 19.841], [1.977, 7.461, 22.691], [0.085, 3.535, 20.841], [7.226, 8.58, 22.981], [8.3, 1.508, 10.689], [6.254, 3.553, 16.127], [4.253, 9.169, 14.137], [7.376, 8.013, 18.119], [1.873, 8.788, 18.668], [1.946, 6.032, 16.485], [10.45, 1.504, 17.271], [7.206, 2.156, 17.881], [0.496, 9.501, 15.625], [7.49, 1.33, 13.416], [6.995, 7.888, 13.968], [9.366, 6.257, 14.27], [4.176, 6.358, 17.027], [7.542, 4.069, 14.292], [9.416, 2.213, 15.324], [1.869, 3.3, 18.931], [5.897, 9.872, 12.052], [5.066, 1.938, 15.645]]}, "structure_after_r2SCAN": {"cell_angstrom": [10.5, 10.5, 30.0], "elements": "O Si O O O O O O O O O O O Si Si Si O O Si Si O O O O Si Si O Si Si O Si O Si O O O O Si O Si Si O O O Si O O O O O Si O O O O O O O Si O Si O Si O O Si Si Si Si O O O Hf O O Hf Hf O O O O O O O O O O O O Hf O O O Hf O Hf O O O O O O Hf O Hf O O Hf Hf Hf O O Hf O O O Hf Hf O O O O Hf O Hf Hf O Hf O Hf O Hf O O Hf Hf O O O Hf O O O Hf Ag O Ag Ag O Ag O Ag O Ag Ag Ag O Ag Ag O Ag Ag", "tags": "011001110001000011001101111100011001001110000010100101100001111000110011111211222221112122211112112122211122112122221122112121221122211222111212111111111111111111", "positions_angstrom": [[9.02, 7.674, 6.372], [9.724, 4.964, 16.802], [3.315, 7.362, 11.016], [6.569, 7.898, 8.982], [5.704, 0.952, 8.024], [10.177, 8.52, 13.068], [5.388, 3.481, 18.202], [10.298, 2.308, 11.739], [7.184, 9.766, 6.434], [5.627, 4.313, 5.806], [6.888, 3.154, 7.691], [9.436, 4.589, 12.855], [9.786, 10.264, 6.332], [10.114, 6.482, 6.71], [3.222, 9.884, 6.652], [6.782, 3.162, 6.063], [10.386, 10.278, 11.172], [2.175, 9.466, 10.086], [4.653, 4.762, 7.072], [9.652, 3.538, 6.347], [3.946, 3.556, 11.229], [8.622, 8.275, 10.874], [3.261, 10.345, 8.204], [5.833, 2.429, 10.074], [3.001, 4.139, 12.406], [2.102, 7.849, 10.076], [1.947, 1.474, 10.417], [10.091, 8.67, 11.467], [9.175, 4.836, 8.969], [6.327, 1.685, 5.572], [5.993, 0.391, 6.5], [6.992, 10.234, 10.25], [3.157, 1.348, 13.319], [0.166, 2.249, 6.205], [3.303, 5.57, 6.647], [0.65, 7.636, 10.784], [5.41, 5.811, 8.038], [2.508, 6.942, 7.064], [5.595, 6.1, 10.695], [5.117, 2.469, 11.537], [7.692, 8.928, 9.671], [2.224, 7.022, 8.657], [3.272, 8.268, 6.572], [9.987, 6.098, 8.302], [8.67, 9.215, 6.863], [1.891, 0.118, 6.031], [10.46, 4.138, 15.632], [4.352, 3.371, 7.908], [6.263, 2.676, 12.613], [10.084, 5.055, 5.9], [0.534, 0.724, 6.734], [9.914, 4.393, 10.3], [1.067, 7.062, 6.353], [1.687, 0.796, 12.891], [5.244, 7.629, 12.857], [8.748, 9.251, 8.484], [8.274, 3.358, 5.491], [9.363, 3.619, 7.93], [5.638, 2.512, 8.497], [3.039, 2.981, 13.577], [4.514, 6.628, 11.811], [3.77, 5.517, 12.77], [10.399, 3.98, 11.778], [4.597, 10.316, 5.932], [0.81, 0.624, 8.364], [6.348, 6.304, 9.238], [0.818, 1.05, 11.56], [9.824, 9.255, 14.533], [2.168, 0.381, 9.254], [7.698, 5.417, 9.233], [4.228, 1.15, 12.054], [1.475, 4.372, 11.953], [0.66, 7.177, 18.732], [10.594, 6.317, 17.001], [7.725, 9.143, 20.271], [2.447, 0.525, 23.707], [2.541, 9.636, 20.05], [9.805, 4.017, 18.197], [4.196, 6.924, 24.138], [4.196, 9.731, 24.079], [7.694, 9.733, 24.087], [7.697, 1.674, 24.137], [4.196, 4.482, 24.084], [5.975, 0.856, 18.637], [4.178, 3.178, 20.473], [2.448, 5.997, 18.388], [9.436, 4.528, 22.131], [5.609, 8.525, 18.243], [9.445, 7.25, 22.323], [9.445, 0.528, 23.709], [5.944, 9.776, 22.125], [3.627, 0.534, 14.616], [9.18, 6.62, 19.294], [5.82, 9.747, 19.781], [0.707, 8.581, 20.498], [2.446, 5.776, 23.711], [3.129, 0.555, 17.508], [4.205, 5.716, 20.141], [9.435, 9.777, 22.125], [4.027, 0.473, 20.177], [7.694, 4.484, 24.092], [5.945, 4.528, 22.13], [5.947, 0.527, 23.71], [6.27, 5.868, 18.696], [5.805, 4.415, 20.016], [4.195, 8.413, 20.413], [4.196, 1.672, 24.137], [0.697, 3.113, 22.611], [10.884, 2.215, 18.711], [2.451, 4.61, 19.95], [2.444, 4.524, 22.128], [10.204, 9.078, 18.122], [4.198, 8.362, 22.608], [2.447, 1.998, 22.319], [5.946, 7.249, 22.325], [2.443, 9.773, 22.124], [4.363, 6.952, 18.5], [9.471, 4.875, 20.088], [0.694, 9.732, 24.076], [0.697, 6.924, 24.137], [8.145, 5.341, 16.585], [9.155, 1.199, 19.21], [0.697, 8.361, 22.607], [8.731, 8.217, 15.187], [7.696, 3.118, 22.614], [9.563, 9.889, 19.875], [7.698, 6.926, 24.139], [4.197, 3.113, 22.611], [7.708, 3.794, 20.42], [4.135, 1.805, 18.685], [0.698, 1.673, 24.136], [9.445, 5.778, 23.714], [5.948, 2.0, 22.325], [0.831, 5.814, 20.269], [6.188, 4.83, 16.9], [5.947, 5.777, 23.715], [9.446, 2.001, 22.323], [0.695, 4.482, 24.082], [9.178, 0.214, 14.261], [1.345, 10.107, 17.119], [1.133, 0.461, 19.441], [2.446, 7.247, 22.321], [0.584, 3.323, 20.482], [7.696, 8.367, 22.611], [8.217, 1.47, 10.878], [6.6, 3.176, 15.794], [4.272, 9.074, 14.152], [7.887, 7.796, 17.6], [2.33, 8.547, 18.304], [2.221, 4.744, 16.38], [10.961, 1.341, 16.93], [7.711, 1.815, 17.46], [0.71, 9.358, 15.374], [7.44, 1.152, 13.572], [7.025, 7.863, 14.02], [9.463, 6.269, 14.234], [4.642, 6.028, 16.643], [7.814, 3.91, 14.118], [9.808, 2.146, 15.085], [2.349, 3.097, 18.534], [5.894, 9.773, 12.052], [5.217, 1.67, 15.477]]}, "run_times": ["melt and quench of 2 cells with the learned potential PET-MAD, 64 runs (162 atoms): 2,714 to 6,648 s each on 4 vCPUs (AMD EPYC, Intel Xeon).", "r²SCAN relaxation, 126 runs (162 atoms): 126 to 1,139 s each on 16 vCPUs (AMD EPYC, Intel Xeon).", "HSE06 single point, 3 runs (162 atoms): 479 to 527 s each on 16 vCPUs (AMD EPYC)."]}